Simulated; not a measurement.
{"formula": "YNiGe3", "space_group": "Cmmm", "property": "relaxed structure and ground state", "method": {"name": "MS2", "program": "VASP 6.6.1", "in_general": "The crystal is relaxed with density functional theory in VASP, a plane-wave PAW code, using MS2, a meta-GGA functional, with spin. DFT starts from a learned potential's guess (PET-MAD or PET-OMat) where that lies near the starting structure, and from the starting structure too where the guess goes far. A few collinear magnetic orders are tried wherever a moment survives, and the relaxation keeps the starting symmetry unless such an order lowers it. All this is at 0 K, for perfectly ordered crystals, without zero-point energy, spin–orbit coupling, a Hubbard U or long-range dispersion forces. VASP gives the energies, forces and stresses, and our own optimiser moves the atoms and the cell, with the stress corrected for the finite cutoff. In our tests, runs on one structure settled in states up to 0.17 eV per atom apart, and volumes were up to 8% too small."}, "values": {"volume_Å3_per_atom": 17.53, "density_g_per_cm3": 6.93, "formation_energy_eV_per_atom": -0.634, "band_gap_eV": 0.0, "magnetic_order": "none"}, "structure": {"cell": {"a": 4.053, "b": 21.373, "c": 4.047}, "sites": [["Y", "4i", 0, 0.1691, 0], ["Ni", "4j", 0, 0.39, 0.5], ["Ge", "4i", 0, 0.4428, 0], ["Ge", "4j", 0, 0.0574, 0.5], ["Ge", "4j", 0, 0.2835, 0.5]], "relaxed_in": "MS2", "starting_structure": "a calculated one from the Materials Project", "before_relaxation": {"space_group": "Cmmm", "cell": {"a": 4.066, "b": 21.508, "c": 4.088}, "sites": [["Y", "4i", 0, 0.1687, 0], ["Ni", "4j", 0, 0.39, 0.5], ["Ge", "4i", 0, 0.4427, 0], ["Ge", "4j", 0, 0.0573, 0.5], ["Ge", "4j", 0, 0.2839, 0.5]]}}, "notes_on_the_results": {"notes": ["Relaxed YNiGe₃: space group Cmmm, 10 atoms in the primitive cell, 17.53 Å³ per atom, 6.93 g/cm³", "Neighbours: Y has 10 Ge (4 at 3.04, 4 at 3.13 and 2 at 3.17 Å) and 4 Ni at 3.13 Å. Ni has 5 Ge (1 at 2.28 and 4 at 2.32 Å) and 4 Y at 3.13 Å. Ge1 has 2 Ni at 2.32 Å, 1 Ge at 2.44 Å and 2 Y at 3.13 Å [4 more Ge at 2.86 Å]. Ge2 has 2 Ni at 2.32 Å, 1 Ge at 2.45 Å and 2 Y at 3.13 Å [4 more Ge at 2.86 Å]. Ge3 has 1 Ni at 2.28 Å, 2 Ge at 2.48 Å and 6 Y (4 at 3.04 and 2 at 3.17 Å).", "Formation energy: −0.634 eV per atom, from hcp Y (space group P6_3/mmc, ferromagnetic in MS2, unlike the real metal), ferromagnetic fcc Ni (space group Fm-3m) and Ge (space group Fd-3m).", "Magnetism: no moments. No lower state came from starting with parallel or opposed spins.", "Band gap (MS2): none, so it is a metal. The density of states at the Fermi level, averaged over about 0.1 eV, is 0.25 per eV per atom."]}, "run_times": {"this_calculation": ["VASP, MS2 single point, 8 runs (10 atoms, light settings): from 7.0 min (30 k-points, spin-polarised) to 17 min (128 k-points, spin-polarised) on 4 vCPUs (AMD EPYC), summing to 1.7 h.", "VASP, MS2 single point, 5 runs: from 5.5 min (10 atoms, 256 k-points) to 29 min (20 atoms, 98 k-points, spin-polarised, light settings) on 16 vCPUs (AMD EPYC), summing to 1.8 h.", "The learned potential PET-OMat, finite-difference Hessian to precondition DFT's relaxation (10 atoms): 13 s on 4 vCPUs (AMD EPYC).", "VASP, MS2 relaxation (10 atoms, 100 k-points, 4 steps): 11 min on 16 vCPUs (AMD EPYC).", "VASP, MS2 single point with band energies (10 atoms, 240 k-points, bands at 125 k-points): 14 min on 16 vCPUs (AMD EPYC).", "Together these used 43 vCPU-hours."]}}